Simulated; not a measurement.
{"material": "amorphous Si₇₉B₂₁ oxynitride with 40% N", "nominal_atomic_percent": {"B": 8.14, "N": 24.49, "O": 36.74, "Si": 30.63}, "how_its_cells_were_made": "The learned potential PET-MAD-S 1.6 cooled 6 melts of about 98 atoms (starting temperature 3800 to 4400 K) at 110 to 120 K/ps, with its pressure corrected to DFT's, to 45% of their starting temperature, and then to 300 K in a few ps. VASP, in r²SCAN+rVV10 without spin, then relaxed each glass's atoms and volume at 0 K. Springs kept the hot anions from pairing. So fast a quench leaves more disorder than a real glass has, and the composition may really crystallise or unmix.", "caution": "Some of these results are doubtful; see the notes after them.", "cell": "Number 6 of 6. One cell's values scatter about the glass's.", "atoms_in_the_cell": {"B": 8, "N": 24, "O": 36, "Si": 30}, "structure": {"method": "A learned potential's quench, last relaxed in r²SCAN+rVV10 by our DFT code.", "cubic_cell_side_angstrom": 10.507, "positions_angstrom": {"B": [[0.18, 0.44, 9.4], [2.55, 0.65, 0.11], [1.9, 9.35, 4.74], [2.43, 8.84, 0.58], [7.07, 9.5, 10.16], [5.53, 5.54, 0.23], [9.57, 1.32, 2.42], [1.26, 5.01, 2.86]], "N": [[1.21, 1.03, 10.05], [1.4, 5.71, 1.68], [6.51, 6.53, 7.2], [6.9, 2.14, 4.92], [3.86, 5.77, 7.92], [3.1, 9.86, 10.31], [4.05, 5.73, 0.14], [1.18, 6.08, 7.2], [9.55, 8.25, 2.77], [10.22, 8.01, 7.74], [7.65, 8.6, 9.05], [4.95, 7.97, 9.27], [5.56, 6.16, 4.55], [5.77, 10.02, 5.54], [6.22, 5.69, 9.45], [4.24, 1.72, 6.19], [6.3, 5.4, 1.44], [2.89, 10.19, 5.35], [3.19, 7.92, 1.36], [9.57, 0.22, 8.64], [1.1, 4.35, 3.94], [9.26, 4.57, 1.13], [5.97, 10.42, 9.83], [9.77, 0.0, 1.92]], "O": [[7.51, 9.37, 0.94], [3.93, 5.71, 2.72], [8.41, 2.74, 7.13], [9.97, 6.68, 5.09], [0.12, 2.05, 2.84], [2.9, 6.04, 5.29], [1.42, 1.93, 5.18], [3.2, 1.5, 0.97], [10.48, 6.15, 9.83], [2.96, 3.81, 6.54], [4.48, 10.14, 2.36], [5.43, 3.81, 7.27], [2.55, 2.63, 8.5], [3.68, 8.12, 3.9], [8.37, 9.55, 6.45], [7.65, 2.01, 9.49], [1.29, 8.4, 5.49], [7.33, 3.83, 3.05], [7.68, 7.64, 4.98], [9.51, 2.99, 4.9], [4.07, 10.05, 7.83], [7.64, 9.81, 3.71], [6.59, 1.06, 7.42], [4.82, 2.17, 8.93], [2.19, 7.37, 9.34], [8.12, 6.08, 3.13], [5.7, 7.75, 2.41], [10.27, 2.75, 8.75], [7.74, 4.82, 5.61], [1.22, 3.9, 10.44], [1.45, 9.62, 3.45], [5.64, 1.92, 2.3], [4.27, 7.98, 6.31], [1.07, 8.96, 0.86], [8.22, 1.58, 2.49], [3.4, 1.74, 3.56]], "Si": [[0.41, 7.3, 6.26], [7.3, 9.32, 5.23], [0.46, 2.86, 4.22], [1.25, 2.7, 9.39], [3.73, 6.74, 9.28], [5.88, 1.22, 5.97], [8.41, 9.53, 2.28], [7.91, 4.91, 1.95], [0.75, 6.9, 8.66], [8.11, 3.22, 5.62], [2.95, 1.37, 5.08], [3.96, 2.84, 7.53], [0.18, 5.05, 0.52], [6.96, 2.3, 3.18], [6.2, 1.38, 8.97], [5.52, 5.25, 7.93], [4.3, 8.56, 2.47], [9.01, 7.14, 3.89], [4.12, 7.02, 5.01], [5.52, 6.13, 2.8], [4.22, 9.6, 6.28], [6.5, 7.31, 8.77], [4.19, 1.21, 2.27], [6.88, 6.18, 5.61], [2.68, 5.36, 6.75], [4.51, 9.61, 9.33], [0.37, 9.28, 2.3], [8.93, 9.15, 7.97], [8.89, 1.99, 8.44], [3.05, 6.2, 1.44]]}}, "density": {"method": "The volume that VASP's r²SCAN+rVV10 gave after the learned potential's quench.", "known_error": "It was 4% from the measured density (root mean square) in 45 oxide glasses and dense films.", "g_per_cm3": 2.64}, "thermal_conductivity": {"method": "Calculated by the harmonic theory of Allen and Feldman, in r²SCAN+rVV10 without spin, by our plane-wave PAW DFT code. That relaxed the cell's atoms again at its volume, to 0.003 eV/Å, and found its force constants by perturbation theory, at 500 eV and Γ. They were interpolated to 4×4×4 wavevectors, with the long-ranged forces of the Born charges. A mode's diffusivity sums its couplings to the others by the heat flux, and we gave that sum's delta function a Gaussian's standard deviation of 1.8 meV, which is four spacings of the lower half of the modes. The modes have Bose–Einstein statistics, and the structure is frozen at every temperature. Anharmonicity, the long free paths of sound waves, any electrons' heat and a film's interfaces are left out.", "known_error": "It usually reads low, and it failed its check on films. For about 55 bulk oxide glasses at room temperature, it gave a median 0.8 of the measured value, and 0.65 to 1.1 for eight in ten. About a quarter of those were measured as diffusivities, which we multiplied by our own heat capacities. For 19 oxide and nitride films the median was 0.8 too, but that range was 0.5 to 1.6, and it predicted the changes between one laboratory's films no better than assuming none. In–Zn and In–Ga–Zn oxides read 0.45 to 0.75, and no oxide of Hf or Zr could be checked. Other temperatures are nearly unchecked, and the cold values can be much lower still, as Si₃N₄'s was at 100 K.", "at_300_k_w_per_m_k": 1.11, "along_x_y_and_z_at_300_k_w_per_m_k": [1.27, 0.984, 1.08], "by_temperature_w_per_m_k": {"100 K": 0.455, "150 K": 0.694, "200 K": 0.873, "250 K": 1.01, "300 K": 1.11, "400 K": 1.25, "500 K": 1.34, "600 K": 1.39}}, "dielectric_response": {"method": "Perturbation theory in r²SCAN+rVV10 by our DFT code, on a shifted 2×2×2 mesh, with the ions' part from the harmonic modes at Γ. One soft mode can dominate that part in a cell.", "known_error": "These weren't themselves checked against measurements. In 356 oxide cells both constants were a median 2% above those of a method in VASP, whose static constant erred by about 25% against measured oxides. That one was 1.6 to 1.8 times too high for five of nine films with much La or Zr, and only 0.4 to 0.6 of the four highest measured constants, those of Nb₂O₅, SrTa₂O₆, LaLuO₃ and a bismuth borate.", "electronic_dielectric_constant": 2.96, "static_dielectric_constant": 5.73, "mean_born_charges_e": {"B": 2.16, "N": -2.12, "O": -1.84, "Si": 3.33}}, "notes_on_the_results": {"caution": ["In this cell, as last relaxed in r²SCAN+rVV10 by our DFT code, boron has only two neighbours within 2 Å at 2 of 8 sites. The learned potential's fast quench often leaves such atoms, which a real glass needn't have. In r²SCAN+rVV10, cells with them typically have a harmonic mode at 1,800 to 2,100 cm⁻¹, which cells without them lack."]}, "run_times": ["r²SCAN+rVV10 relaxation, perturbation theory with a field and Allen–Feldman sums in our DFT code (98 atoms): 334 s on 16 vCPUs (AMD EPYC)."]}